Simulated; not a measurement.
{"formula": "HoBi2O4Cl", "space_group": "P4/mmm", "property": "Seebeck coefficient against doping and temperature", "of": {"carriers": "holes"}, "method": {"name": "Boltzmann equation at a constant relaxation time, on r²SCAN's bands with spin–orbit coupling", "program": "VASP 6.6.1 and BoltzTraP2 26.3.1", "known_error": "In our only tests with gaps over 1 eV in r²SCAN, on three oxides and TiCoSb, whose gaps reach 2.2 eV, it fell short of all 14 measured coefficients, typically by a third."}, "notes": ["The bands are VASP's, with its own PAW files, since our DFT code can't give spin–orbit coupling with the PAW files that we made to hold 4f in the core. So their gap without the coupling can differ from the ground state's.", "BoltzTraP2 interpolated the bands from 214 k-points that symmetry leaves distinct, and misses further points near the edges by about 1 meV.", "Each mass is that of one parabolic band with as many holes and the same conductivity or Seebeck coefficient.", "The values without an axis are for grains of all orientations side by side.", "While one sign of carrier conducts, the coefficient depends on how the relaxation time changes with energy, and not on its length. The second set of values has scattering in proportion to the density of states, which in doped crystals missed measurements by more, nearly always falling short, and sometimes had the wrong sign.", "Doping only moves the Fermi level in the static crystal's bands, which is crude at 10²¹ per cm³. Phonon drag and polarons are left out, and whether the crystal can be so doped or so heated isn't calculated.", "The remaining notes are on the crystal's structure and ground state.", "Ho is calculated as trivalent, with its 4f electrons held in the core, so their moment and levels are left out. Its PAW file is pslibrary's, regenerated with an added f projector that was set by agreement with VASP.", "The gap in r²SCAN is typically 20 to 30% too narrow, by our tests.", "With spin–orbit coupling a gap in r²SCAN is usually too narrow, so it needn't be nearer the real one than the gap without.", "The ground state's values with spin–orbit coupling are our DFT code's without it, plus the changes that VASP finds in r²SCAN, since our DFT code can't add it with our PAW files that hold 4f electrons in the core."], "caution": "Some of these results are doubtful; see the notes after them.", "structure": {"cell": {"a": 3.848, "c": 8.965}, "sites": [["Ho", "1a", 0, 0, 0], ["Bi", "2h", 0.5, 0.5, 0.2766], ["O", "4i", 0, 0.5, 0.1523], ["Cl", "1b", 0, 0, 0.5]], "relaxed_in": "r²SCAN", "starting_structure": "a measured one from the Crystallography Open Database"}, "values": {"net_doping_per_cm3": [1e+18, 1e+19, 1e+20, 1e+21], "seebeck_coefficient_microvolt_per_K": {"300 K": [580, 382, 195, 80], "600 K": [695, 497, 304, 145], "900 K": [763, 565, 369, 188]}, "seebeck_coefficient_with_scattering_by_density_of_states_microvolt_per_K": {"300 K": [521, 324, 141, -3], "600 K": [613, 415, 222, 60], "900 K": [682, 484, 289, 120]}, "seebeck_coefficient_by_axis_microvolt_per_K": {"a": {"300 K": [577, 380, 193, 78], "600 K": [696, 498, 305, 150], "900 K": [769, 571, 376, 197]}, "c": {"300 K": [585, 388, 200, 83], "600 K": [693, 495, 301, 133], "900 K": [746, 548, 351, 163]}}, "conductivity_over_relaxation_time_1e18_per_ohm_m_s": {"300 K": [0.027, 0.27, 2.6, 21], "600 K": [0.022, 0.22, 2.1, 18], "900 K": [0.018, 0.18, 1.7, 15]}, "conductivity_over_relaxation_time_by_axis_1e18_per_ohm_m_s": {"a": {"300 K": [0.029, 0.29, 2.8, 21], "600 K": [0.023, 0.23, 2.3, 19], "900 K": [0.019, 0.19, 1.9, 17]}, "c": {"300 K": [0.023, 0.23, 2.2, 19], "600 K": [0.019, 0.19, 1.8, 15], "900 K": [0.015, 0.15, 1.4, 12]}}, "undoped_seebeck_coefficient_microvolt_per_K": {"900 K": -622}, "undoped_seebeck_coefficient_with_scattering_by_density_of_states_microvolt_per_K": {"900 K": -958}, "undoped_seebeck_coefficient_by_axis_microvolt_per_K": {"a": {"900 K": -653}, "c": {"900 K": -515}}, "undoped_conductivity_over_relaxation_time_1e18_per_ohm_m_s": {"900 K": 0.00017}, "undoped_conductivity_over_relaxation_time_by_axis_1e18_per_ohm_m_s": {"a": {"900 K": 0.0002}, "c": {"900 K": 0.00012}}, "undoped_carriers_of_each_sign_per_cm3": {"900 K": 1800000000000000.0}, "fermi_level_below_the_valence_band_top_eV": {"300 K": [-0.11, -0.05, 0.02, 0.15], "600 K": [-0.28, -0.16, -0.04, 0.11], "900 K": [-0.49, -0.31, -0.13, 0.07]}, "conductivity_mass_in_electron_masses": {"300 K": [1.0, 1.1, 1.1, 1.4], "600 K": [1.3, 1.3, 1.3, 1.6], "900 K": [1.6, 1.6, 1.6, 1.8]}, "seebeck_mass_in_electron_masses": {"300 K": [1.9, 2.0, 2.0, 2.8], "600 K": [2.4, 2.4, 2.4, 2.9], "900 K": [2.7, 2.7, 2.7, 2.9]}, "highest_power_factor_over_relaxation_time_1e10_W_per_m_K2_s": {"300 K": 13, "600 K": 37, "900 K": 54}, "doping_at_that_power_factor_per_cm3": {"300 K": 1e+21, "600 K": 1e+21, "900 K": 1e+21}, "seebeck_coefficient_at_that_power_factor_microvolt_per_K": {"300 K": 80, "600 K": 145, "900 K": 188}, "with_a_coefficient_of_at_least_100_microvolt_per_K": {"highest_power_factor_over_relaxation_time_1e10_W_per_m_K2_s": {"300 K": 11}, "doping_at_that_power_factor_per_cm3": {"300 K": 5e+20}, "seebeck_coefficient_at_that_power_factor_microvolt_per_K": {"300 K": 100}}, "gap_of_these_bands_eV": 1.73}, "ground_state": {"method": "r²SCAN", "program": "our DFT code", "energy_above_hull_meV_per_atom": 0, "magnetic_order_without_4f_moments": "none"}, "notes_on_the_results": {"notes": ["The bands have a gap of 1.73 eV, against a gap of 1.88 eV without spin–orbit coupling. The 4f electrons of Ho are held in the core. That leaves out their moments, which would scatter the carriers, and their levels, which may lie in the gap and trap them.", "Within 0.3 eV of their top, the valence bands have maxima at R (2 valleys), at a point near k = (0.19, 0, 0) (4 valleys, 0.17 eV lower) and at M (one valley, 0.24 eV lower). Here k is in the reciprocal axes of the conventional cell. Valleys with a barrier of under 15 meV between them count as one.", "The undoped values hang on the gap, and the coefficient above all on the assumption that electrons and holes have the same relaxation time. At 900 K they hold only for a perfect crystal, since a real one's defects can outnumber so few carriers. At 900 K the coefficient can be tens of μV/K off, since the sums count no state over 18 kT from the Fermi level. At 300 and 600 K the gap is too wide for the sums to give them.", "The highest power factor is sought among the dopings of 10¹⁷ to 10²¹ per cm³ that give the coefficient the carriers' own sign, and leave the Fermi level within 0.5 eV of the gap. At 300, 600 and 900 K it is still rising at one of those limits. At 300 K its coefficient is under 100 μV/K in size, so the carriers' own conduction of heat would leave a poor thermoelectric.", "The remaining notes are on the crystal's structure and ground state.", "The ground state's band edges weren't searched for again with spin–orbit coupling, so its gap with that may be too wide."]}, "run_times": {"this_property": ["VASP, r²SCAN single point, 2 runs (8 atoms): 41 s (32 k-points, light settings) and 87 s (144 k-points) on 4 vCPUs (AMD EPYC).", "VASP, r²SCAN single point with band energies (8 atoms, 72 k-points, bands at 84 k-points): 3.9 min on 4 vCPUs (AMD EPYC).", "VASP, r²SCAN+SOC single point with band energies, 3 runs (8 atoms, 72 k-points): from 4.7 min (bands at 54 k-points) to 11 min (bands at 156 k-points) on 16 vCPUs (AMD EPYC), summing to 21 min.", "BoltzTraP2, band interpolation and Boltzmann transport (8 atoms, 5 bands, 214 irreducible k-points): 5 s on 4 vCPUs (AMD EPYC).", "BoltzTraP2, band interpolation and search for valleys (8 atoms, 5 bands, 214 irreducible k-points): 3 s on 4 vCPUs (AMD EPYC).", "Together these used 6.1 vCPU-hours."]}}